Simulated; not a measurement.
{"series": "on amorphous HfO₂ with 6.7 OH per nm²: first HfL₄ binds at O–H and loses L as HL; and in this step H₂O replaces the grafted group's L with OH, releasing HL", "what_changes": "the ligand L", "about": "These values are gathered from the members' own records, and the series may have further members that aren't given here. A pair of members is compared in the methods that have both. The methods disagree on it if two put it in opposite orders, each by more than any stated margin, and it's otherwise too close to tell if one is within that margin. Signs are counted likewise. A percentage is null where the mean size is within the margin. Agreement between methods doesn't show that they're right.", "quantities": [{"quantity": "the barrier from the lowest earlier minimum on the surface to the saddle, in eV", "methods_and_checks": ["Plane-wave PAW DFT on slabs in the DFT code, with no zero-point terms. A learned potential proposed the structures, r²SCAN+rVV10 converged them, and any other method is a single point on those. This sort of step missed our check against measurements. Against 4 measured apparent activation energies, of silanes with silica's OH and of water with Al–CH₃, with zero-point terms added, r²SCAN+rVV10 was off by 0.27 eV on average (31% of their mean size), and too low in 2. On the same structures the error was 0.26 eV (30%) in HSE06-D3(BJ), 0.28 eV (33%) in rev-vdW-DF2, 0.48 eV (56%) in RPBE. Of 5 differences over 0.3 eV between those cases, r²SCAN+rVV10 had the right sign in 3, and was off by 0.45 eV (55%) on average. One reference was measured in supercritical CO₂, and one is our slope through two measured rates. No barrier of a metal precursor, or on a nitride, was checked. As a rough test of energies, one molecule's ligand exchanges in r²SCAN+rVV10 released this share of a whole cycle's measured heat, which includes the film's condensation: 72% for Al₂O₃. RPBE has no dispersion term, so can put a state that dispersion binds, as it does a large adsorbed molecule, far too high. The methods' agreement is therefore also counted without it."], "members": [{"member": "Cl", "note": "Its own record lists a doubt. It counts from the gas bound at another site. It lies at whichever site of one amorphous patch its own search chose, so a difference from another member can be that of their sites.", "r²SCAN+rVV10": 0.64, "HSE06-D3(BJ)": 0.73, "rev-vdW-DF2": 0.62, "RPBE": 0.71, "ωB97M-V": 0.77}, {"member": "NEtMe", "note": "No saddle was found, and the barrier is unknown."}, {"member": "NMe₂", "note": "Its own record lists a doubt. It counts from the gas bound at another site. It lies at whichever site of one amorphous patch its own search chose, so a difference from another member can be that of their sites.", "r²SCAN+rVV10": 0.25, "HSE06-D3(BJ)": 0.24, "rev-vdW-DF2": 0.12, "RPBE": 0.06, "ωB97M-V": 0.41}], "agreement": {"margin": 0.03, "all methods but RPBE": {"on_each_member's_sign": {"agree": 2, "disagree": 0}, "on_each_pair's_order": {"agree": 1, "disagree": 0}}, "all methods": {"on_each_member's_sign": {"agree": 2, "disagree": 0}, "on_each_pair's_order": {"agree": 1, "disagree": 0}}, "HSE06-D3(BJ) against r²SCAN+rVV10": {"on_each_member's_sign": {"agree": 2, "disagree": 0}, "on_each_pair's_order": {"agree": 1, "disagree": 0}, "mean_difference": 0.04, "mean_absolute_difference_as_percent_of_the_mean_size": 11.2, "mean_absolute_difference_in_changes_between_members_as_percent_of_their_mean_size": 25.6}, "rev-vdW-DF2 against r²SCAN+rVV10": {"on_each_member's_sign": {"agree": 2, "disagree": 0}, "on_each_pair's_order": {"agree": 1, "disagree": 0}, "mean_difference": -0.075, "mean_absolute_difference_as_percent_of_the_mean_size": 16.9, "mean_absolute_difference_in_changes_between_members_as_percent_of_their_mean_size": 28.2}, "ωB97M-V against r²SCAN+rVV10": {"on_each_member's_sign": {"agree": 2, "disagree": 0}, "on_each_pair's_order": {"agree": 1, "disagree": 0}, "mean_difference": 0.145, "mean_absolute_difference_as_percent_of_the_mean_size": 32.6, "mean_absolute_difference_in_changes_between_members_as_percent_of_their_mean_size": 7.7}, "RPBE against r²SCAN+rVV10": {"on_each_member's_sign": {"agree": 2, "disagree": 0}, "on_each_pair's_order": {"agree": 1, "disagree": 0}, "mean_difference": -0.06, "mean_absolute_difference_as_percent_of_the_mean_size": 29.2, "mean_absolute_difference_in_changes_between_members_as_percent_of_their_mean_size": 66.7}}}, {"quantity": "the largest rise on the whole way from the reactants to the products, any desorption included, in eV", "methods_and_checks": ["Plane-wave PAW DFT on slabs in the DFT code, with no zero-point terms. A learned potential proposed the structures, r²SCAN+rVV10 converged them, and any other method is a single point on those. This sort of step missed our check against measurements. Against 4 measured apparent activation energies, of silanes with silica's OH and of water with Al–CH₃, with zero-point terms added, r²SCAN+rVV10 was off by 0.27 eV on average (31% of their mean size), and too low in 2. On the same structures the error was 0.26 eV (30%) in HSE06-D3(BJ), 0.28 eV (33%) in rev-vdW-DF2, 0.48 eV (56%) in RPBE. Of 5 differences over 0.3 eV between those cases, r²SCAN+rVV10 had the right sign in 3, and was off by 0.45 eV (55%) on average. One reference was measured in supercritical CO₂, and one is our slope through two measured rates. No barrier of a metal precursor, or on a nitride, was checked. As a rough test of energies, one molecule's ligand exchanges in r²SCAN+rVV10 released this share of a whole cycle's measured heat, which includes the film's condensation: 72% for Al₂O₃. RPBE has no dispersion term, so can put a state that dispersion binds, as it does a large adsorbed molecule, far too high. The methods' agreement is therefore also counted without it."], "members": [{"member": "Cl", "note": "Its own record lists a doubt. It counts from the gas bound at another site. It lies at whichever site of one amorphous patch its own search chose, so a difference from another member can be that of their sites.", "r²SCAN+rVV10": 0.93, "HSE06-D3(BJ)": 0.96, "rev-vdW-DF2": 0.79, "RPBE": 0.71, "ωB97M-V": 0.92}, {"member": "NEtMe", "note": "No saddle was found, and the barrier is unknown."}, {"member": "NMe₂", "note": "Its own record lists a doubt. It lies at whichever site of one amorphous patch its own search chose, so a difference from another member can be that of their sites.", "r²SCAN+rVV10": 0.57, "HSE06-D3(BJ)": 0.54, "rev-vdW-DF2": 0.44, "RPBE": 0.06, "ωB97M-V": 0.66}], "agreement": {"margin": 0.03, "all methods but RPBE": {"on_each_member's_sign": {"agree": 2, "disagree": 0}, "on_each_pair's_order": {"agree": 1, "disagree": 0}}, "all methods": {"on_each_member's_sign": {"agree": 2, "disagree": 0}, "on_each_pair's_order": {"agree": 1, "disagree": 0}}, "HSE06-D3(BJ) against r²SCAN+rVV10": {"on_each_member's_sign": {"agree": 2, "disagree": 0}, "on_each_pair's_order": {"agree": 1, "disagree": 0}, "mean_difference": 0.0, "mean_absolute_difference_as_percent_of_the_mean_size": 4.0, "mean_absolute_difference_in_changes_between_members_as_percent_of_their_mean_size": 16.7}, "rev-vdW-DF2 against r²SCAN+rVV10": {"on_each_member's_sign": {"agree": 2, "disagree": 0}, "on_each_pair's_order": {"agree": 1, "disagree": 0}, "mean_difference": -0.135, "mean_absolute_difference_as_percent_of_the_mean_size": 18.0, "mean_absolute_difference_in_changes_between_members_as_percent_of_their_mean_size": 2.8}, "ωB97M-V against r²SCAN+rVV10": {"on_each_member's_sign": {"agree": 2, "disagree": 0}, "on_each_pair's_order": {"agree": 1, "disagree": 0}, "mean_difference": 0.04, "mean_absolute_difference_as_percent_of_the_mean_size": 6.7, "mean_absolute_difference_in_changes_between_members_as_percent_of_their_mean_size": 27.8}, "RPBE against r²SCAN+rVV10": {"on_each_member's_sign": {"agree": 2, "disagree": 0}, "on_each_pair's_order": {"agree": 1, "disagree": 0}, "mean_difference": -0.365, "mean_absolute_difference_as_percent_of_the_mean_size": 48.7, "mean_absolute_difference_in_changes_between_members_as_percent_of_their_mean_size": 80.6}}}, {"quantity": "the saddle's energy from the gas, in eV", "methods_and_checks": ["Plane-wave PAW DFT on slabs in the DFT code, with no zero-point terms. A learned potential proposed the structures, r²SCAN+rVV10 converged them, and any other method is a single point on those. This sort of step missed our check against measurements. Against 4 measured apparent activation energies, of silanes with silica's OH and of water with Al–CH₃, with zero-point terms added, r²SCAN+rVV10 was off by 0.27 eV on average (31% of their mean size), and too low in 2. On the same structures the error was 0.26 eV (30%) in HSE06-D3(BJ), 0.28 eV (33%) in rev-vdW-DF2, 0.48 eV (56%) in RPBE. Of 5 differences over 0.3 eV between those cases, r²SCAN+rVV10 had the right sign in 3, and was off by 0.45 eV (55%) on average. One reference was measured in supercritical CO₂, and one is our slope through two measured rates. No barrier of a metal precursor, or on a nitride, was checked. As a rough test of energies, one molecule's ligand exchanges in r²SCAN+rVV10 released this share of a whole cycle's measured heat, which includes the film's condensation: 72% for Al₂O₃. RPBE has no dispersion term, so can put a state that dispersion binds, as it does a large adsorbed molecule, far too high. The methods' agreement is therefore also counted without it."], "members": [{"member": "Cl", "note": "Its own record lists a doubt. It lies at whichever site of one amorphous patch its own search chose, so a difference from another member can be that of their sites.", "r²SCAN+rVV10": -0.3, "HSE06-D3(BJ)": -0.12, "rev-vdW-DF2": -0.18, "RPBE": 0.37, "ωB97M-V": -0.17}, {"member": "NEtMe", "note": "No saddle was found, and the barrier is unknown."}, {"member": "NMe₂", "note": "Its own record lists a doubt. It lies at whichever site of one amorphous patch its own search chose, so a difference from another member can be that of their sites.", "r²SCAN+rVV10": -0.62, "HSE06-D3(BJ)": -0.54, "rev-vdW-DF2": -0.6, "RPBE": -0.33, "ωB97M-V": -0.47}], "agreement": {"margin": 0.03, "all methods but RPBE": {"on_each_member's_sign": {"agree": 2, "disagree": 0}, "on_each_pair's_order": {"agree": 1, "disagree": 0}}, "all methods": {"on_each_member's_sign": {"agree": 1, "disagree": 1}, "on_each_pair's_order": {"agree": 1, "disagree": 0}}, "HSE06-D3(BJ) against r²SCAN+rVV10": {"on_each_member's_sign": {"agree": 2, "disagree": 0}, "on_each_pair's_order": {"agree": 1, "disagree": 0}, "mean_difference": 0.13, "mean_absolute_difference_as_percent_of_the_mean_size": 28.3, "mean_absolute_difference_in_changes_between_members_as_percent_of_their_mean_size": 31.3}, "rev-vdW-DF2 against r²SCAN+rVV10": {"on_each_member's_sign": {"agree": 2, "disagree": 0}, "on_each_pair's_order": {"agree": 1, "disagree": 0}, "mean_difference": 0.07, "mean_absolute_difference_as_percent_of_the_mean_size": 15.2, "mean_absolute_difference_in_changes_between_members_as_percent_of_their_mean_size": 31.2}, "ωB97M-V against r²SCAN+rVV10": {"on_each_member's_sign": {"agree": 2, "disagree": 0}, "on_each_pair's_order": {"agree": 1, "disagree": 0}, "mean_difference": 0.14, "mean_absolute_difference_as_percent_of_the_mean_size": 30.4, "mean_absolute_difference_in_changes_between_members_as_percent_of_their_mean_size": 6.3}, "RPBE against r²SCAN+rVV10": {"on_each_member's_sign": {"agree": 1, "disagree": 1}, "on_each_pair's_order": {"agree": 1, "disagree": 0}, "mean_difference": 0.48, "mean_absolute_difference_as_percent_of_the_mean_size": 104.3, "mean_absolute_difference_in_changes_between_members_as_percent_of_their_mean_size": 118.7}}}, {"quantity": "the adsorption energy, in eV", "methods_and_checks": ["Plane-wave PAW DFT on slabs in the DFT code, with no zero-point terms. A learned potential proposed the structures, r²SCAN+rVV10 converged them, and any other method is a single point on those. This sort of step missed our check against measurements. Against 4 measured apparent activation energies, of silanes with silica's OH and of water with Al–CH₃, with zero-point terms added, r²SCAN+rVV10 was off by 0.27 eV on average (31% of their mean size), and too low in 2. On the same structures the error was 0.26 eV (30%) in HSE06-D3(BJ), 0.28 eV (33%) in rev-vdW-DF2, 0.48 eV (56%) in RPBE. Of 5 differences over 0.3 eV between those cases, r²SCAN+rVV10 had the right sign in 3, and was off by 0.45 eV (55%) on average. One reference was measured in supercritical CO₂, and one is our slope through two measured rates. No barrier of a metal precursor, or on a nitride, was checked. As a rough test of energies, one molecule's ligand exchanges in r²SCAN+rVV10 released this share of a whole cycle's measured heat, which includes the film's condensation: 72% for Al₂O₃. RPBE has no dispersion term, so can put a state that dispersion binds, as it does a large adsorbed molecule, far too high. The methods' agreement is therefore also counted without it."], "members": [{"member": "Cl", "note": "Its own record lists a doubt. It lies at whichever site of one amorphous patch its own search chose, so a difference from another member can be that of their sites.", "r²SCAN+rVV10": -0.94, "HSE06-D3(BJ)": -0.85, "rev-vdW-DF2": -0.8, "RPBE": -0.33, "ωB97M-V": -0.94}, {"member": "NEtMe", "note": "Its own record lists a doubt. It lies at whichever site of one amorphous patch its own search chose, so a difference from another member can be that of their sites.", "r²SCAN+rVV10": -0.84, "HSE06-D3(BJ)": -0.72, "rev-vdW-DF2": -0.72, "RPBE": -0.29, "ωB97M-V": -0.81}, {"member": "NMe₂", "note": "Its own record lists a doubt. It lies at whichever site of one amorphous patch its own search chose, so a difference from another member can be that of their sites.", "r²SCAN+rVV10": -0.87, "HSE06-D3(BJ)": -0.78, "rev-vdW-DF2": -0.73, "RPBE": -0.21, "ωB97M-V": -0.88}], "agreement": {"margin": 0.03, "all methods but RPBE": {"on_each_member's_sign": {"agree": 3, "disagree": 0}, "on_each_pair's_order": {"agree": 2, "disagree": 0, "too_close_to_tell": 1}}, "all methods": {"on_each_member's_sign": {"agree": 3, "disagree": 0}, "on_each_pair's_order": {"agree": 2, "disagree": 1}}, "HSE06-D3(BJ) against r²SCAN+rVV10": {"on_each_member's_sign": {"agree": 3, "disagree": 0}, "on_each_pair's_order": {"agree": 2, "disagree": 0, "too_close_to_tell": 1}, "mean_difference": 0.1, "mean_absolute_difference_as_percent_of_the_mean_size": 11.3, "mean_absolute_difference_in_changes_between_members_as_percent_of_their_mean_size": 30.0}, "rev-vdW-DF2 against r²SCAN+rVV10": {"on_each_member's_sign": {"agree": 3, "disagree": 0}, "on_each_pair's_order": {"agree": 2, "disagree": 0, "too_close_to_tell": 1}, "mean_difference": 0.133, "mean_absolute_difference_as_percent_of_the_mean_size": 15.1, "mean_absolute_difference_in_changes_between_members_as_percent_of_their_mean_size": 20.0}, "ωB97M-V against r²SCAN+rVV10": {"on_each_member's_sign": {"agree": 3, "disagree": 0}, "on_each_pair's_order": {"agree": 2, "disagree": 0, "too_close_to_tell": 1}, "mean_difference": 0.00667, "mean_absolute_difference_as_percent_of_the_mean_size": 1.5, "mean_absolute_difference_in_changes_between_members_as_percent_of_their_mean_size": 40.0}, "RPBE against r²SCAN+rVV10": {"on_each_member's_sign": {"agree": 3, "disagree": 0}, "on_each_pair's_order": {"agree": 2, "disagree": 0, "too_close_to_tell": 1}, "mean_difference": 0.607, "mean_absolute_difference_as_percent_of_the_mean_size": 68.7, "mean_absolute_difference_in_changes_between_members_as_percent_of_their_mean_size": 110.0}}}, {"quantity": "the reaction energy, in eV", "methods_and_checks": ["Plane-wave PAW DFT on slabs in the DFT code, with no zero-point terms. A learned potential proposed the structures, r²SCAN+rVV10 converged them, and any other method is a single point on those. This sort of step missed our check against measurements. Against 4 measured apparent activation energies, of silanes with silica's OH and of water with Al–CH₃, with zero-point terms added, r²SCAN+rVV10 was off by 0.27 eV on average (31% of their mean size), and too low in 2. On the same structures the error was 0.26 eV (30%) in HSE06-D3(BJ), 0.28 eV (33%) in rev-vdW-DF2, 0.48 eV (56%) in RPBE. Of 5 differences over 0.3 eV between those cases, r²SCAN+rVV10 had the right sign in 3, and was off by 0.45 eV (55%) on average. One reference was measured in supercritical CO₂, and one is our slope through two measured rates. No barrier of a metal precursor, or on a nitride, was checked. As a rough test of energies, one molecule's ligand exchanges in r²SCAN+rVV10 released this share of a whole cycle's measured heat, which includes the film's condensation: 72% for Al₂O₃. RPBE has no dispersion term, so can put a state that dispersion binds, as it does a large adsorbed molecule, far too high. The methods' agreement is therefore also counted without it."], "members": [{"member": "Cl", "note": "Its own record lists a doubt. It lies at whichever site of one amorphous patch its own search chose, so a difference from another member can be that of their sites.", "r²SCAN+rVV10": -0.01, "HSE06-D3(BJ)": 0.11, "rev-vdW-DF2": -0.01, "RPBE": 0.09, "ωB97M-V": -0.02}, {"member": "NEtMe", "note": "Its own record lists a doubt. In RPBE another of its products lies lower. It lies at whichever site of one amorphous patch its own search chose, so a difference from another member can be that of their sites.", "r²SCAN+rVV10": -0.61, "HSE06-D3(BJ)": -0.54, "rev-vdW-DF2": -0.63, "RPBE": -1.36, "ωB97M-V": -0.54}, {"member": "NMe₂", "note": "Its own record lists a doubt. It lies at whichever site of one amorphous patch its own search chose, so a difference from another member can be that of their sites.", "r²SCAN+rVV10": -0.87, "HSE06-D3(BJ)": -0.8, "rev-vdW-DF2": -0.84, "RPBE": -1.14, "ωB97M-V": -0.88}], "agreement": {"margin": 0.03, "all methods but RPBE": {"on_each_member's_sign": {"agree": 2, "disagree": 0, "too_close_to_tell": 1}, "on_each_pair's_order": {"agree": 3, "disagree": 0}}, "all methods": {"on_each_member's_sign": {"agree": 2, "disagree": 0, "too_close_to_tell": 1}, "on_each_pair's_order": {"agree": 2, "disagree": 1}}, "HSE06-D3(BJ) against r²SCAN+rVV10": {"on_each_member's_sign": {"agree": 2, "disagree": 0, "too_close_to_tell": 1}, "on_each_pair's_order": {"agree": 3, "disagree": 0}, "mean_difference": 0.0867, "mean_absolute_difference_as_percent_of_the_mean_size": 17.4, "mean_absolute_difference_in_changes_between_members_as_percent_of_their_mean_size": 5.8}, "rev-vdW-DF2 against r²SCAN+rVV10": {"on_each_member's_sign": {"agree": 2, "disagree": 0, "too_close_to_tell": 1}, "on_each_pair's_order": {"agree": 3, "disagree": 0}, "mean_difference": 0.00333, "mean_absolute_difference_as_percent_of_the_mean_size": 3.4, "mean_absolute_difference_in_changes_between_members_as_percent_of_their_mean_size": 5.8}, "ωB97M-V against r²SCAN+rVV10": {"on_each_member's_sign": {"agree": 2, "disagree": 0, "too_close_to_tell": 1}, "on_each_pair's_order": {"agree": 3, "disagree": 0}, "mean_difference": 0.0167, "mean_absolute_difference_as_percent_of_the_mean_size": 6.0, "mean_absolute_difference_in_changes_between_members_as_percent_of_their_mean_size": 9.3}, "RPBE against r²SCAN+rVV10": {"on_each_member's_sign": {"agree": 2, "disagree": 0, "too_close_to_tell": 1}, "on_each_pair's_order": {"agree": 2, "disagree": 1}, "mean_difference": -0.307, "mean_absolute_difference_as_percent_of_the_mean_size": 75.2, "mean_absolute_difference_in_changes_between_members_as_percent_of_their_mean_size": 98.8}}}]}